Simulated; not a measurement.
{"title": "Zn(CH₃)₂(g) → ZnCH₃* + CH₃*, at the two atoms of one dimer (bare As and bare As) on GaAs(001)-c(4×4)β", "sort": "dissociative adsorption", "process": "epitaxy on GaAs from the vapour, or its doping, pretreatment or contamination", "equation": "Zn(CH₃)₂(g) → ZnCH₃* + CH₃*", "surface": "GaAs(001)-c(4×4)β: blocks of three As dimers on a whole layer of As. It is clean. The site is the two atoms of one dimer (As and As), which are bare. That dimer is the middle one of its block. In the equation, * marks a group on the surface.", "molecules": ["dimethylzinc"], "series": [{"series": "dissociative adsorption, as the reaction changes (crystal: GaAs; face: (001)-c(4×4)β; cover of the other sites: none; at the two atoms of one dimer (bare As and bare As))", "what_changes": "the reaction", "here": "Zn(CH₃)₂(g) → ZnCH₃* + CH₃*"}, {"series": "dissociative adsorption, as the crystal changes (reaction: Zn(CH₃)₂(g) → ZnCH₃* + CH₃*; face: (001)-c(4×4)β; cover of the other sites: none; at the two atoms of one dimer (bare As and bare As))", "what_changes": "the crystal", "here": "GaAs"}, {"series": "dissociative adsorption, as the face changes (reaction: Zn(CH₃)₂(g) → ZnCH₃* + CH₃*; crystal: GaAs; cover of the other sites: none)", "what_changes": "the face", "here": "(001)-c(4×4)β, at the two atoms of one dimer (bare As and bare As)"}], "method": {"slab": "The slab has 8 atomic layers, and was built at the bulk's r²SCAN+rVV10 lattice constants. Its lowest two layers are held, as is the underside's ending of H on three dangling bonds in four. The top's reconstruction and cover were chosen, and weren't tested against others. For this record DFT relaxed all but the 28 held atoms of the slab's 74 (Ga₂₄As₃₈H₁₂), in a periodic cell of 11.30 by 11.30 Å at 90° (1.28 nm²) that is 27.5 Å high.", "dft": "Plane-wave PAW DFT in our DFT code, with a cutoff of 510 eV (around which the plane waves fade out), a 2×2 mesh of k-points shifted from Γ by 0.5 and 0.5 of a step, Gaussian smearing of 0.02 eV and a dipole correction. Each gas is one molecule in a box, at the same cutoff. Structures were converged on r²SCAN+rVV10's own forces, to 0.03 eV/Å unless a doubt says otherwise, by our optimiser, in which a learned potential only chooses the next point. Each energy is then a single point with a search for lower electronic states, magnetic ones included. The values in HSE06-D3(BJ), rev-vdW-DF2 and RPBE are such single points on r²SCAN+rVV10's structures, and not those methods' own minima or saddles. RPBE has no dispersion term, so can put a state that dispersion binds, as it does a large adsorbed molecule, far too high.", "search": "Paths were searched with the potential PET-MAD (PET-MAD-S 1.6, learned from r²SCAN without spin), with D3(BJ) added. From 2 choices of reacting atoms it relaxed 144 poses with the bonds half made, tried to climb from 21 of them to saddles, and drove the bonds from 10 other starts, and found 7 paths, repeats included. 3 of the lowest paths were then tried in DFT. The record gives one that runs downhill from the gas if there is one, and otherwise the lowest, preferring those without side reactions. Each saddle has a negative curvature in DFT, and was followed down on both sides. A lower path, or another reaction altogether, may exist. Any barrier between the gas and the path's start wasn't searched for in DFT.", "zero_point_terms": "They are harmonic, from the vibrations of 15 atoms at and around the reacting bonds, with all the others held. Each is for r²SCAN+rVV10's own states, and needn't suit a method whose value is between others.", "warnings": "The optimiser's points go through the program's interface for dynamics, which can warn of a trajectory's energy whenever the search jumps to an unrelated structure. A real change of electronic state at a given structure shows against its single point, and is then listed as a doubt."}, "known_errors": ["This sort of step missed our check against measurements. Against 3 measured activation energies of hydrides' and HCl's sticking on Si(001) and Ge(001), with zero-point terms added and the lowest of our mechanisms for each, r²SCAN+rVV10 was off by 0.33 eV on average (98% of their mean size), and too low in each. On the same structures the error was 0.26 eV (77%) in HSE06-D3(BJ), 0.21 eV (62%) in rev-vdW-DF2, 0.19 eV (57%) in RPBE. An apparent activation energy of sticking is only a rough measure of the saddle's energy from the gas.", "In 94 random steps of this kind, a second search with two to four times the tries found a path more than 0.1 eV lower, or one with no barrier, in 6, where barriers averaged 1.0 eV. Six slower ones hadn't ended, and neither search can find a mechanism that wasn't among its routes.", "On our structures, mostly of non-metals, VASP's single points repeated 133 of r²SCAN+rVV10's barriers to 0.008 eV on average (1% of their mean size), and 159 reaction energies to 0.012 eV (1%). A finer k-mesh moved such values by under 0.01 eV on average (under 1%), and by 0.17 eV at most.", "Energies are electronic ones, extrapolated to no smearing, with no zero-point, thermal or entropy terms and no spin–orbit coupling. They hold for this slab and coverage, and the slab's size wasn't varied for this case."], "doubts": ["Some of these results are doubtful; see the notes after them."], "reacting_bonds": {"site_and_mechanism": "ZnCH₃ goes to a surface As atom and CH₃ to the other", "bonds_to_form": ["Zn75–As4", "C76–As6"], "bonds_to_break": ["Zn75–C76"], "bonds_free_to_break_or_stay": ["As4–As6"]}, "outcome": "Two saddles were found on the path.", "values": [{"quantity": "barrier", "definition": "The energy of saddle 1 less that of the adsorbed complex. It's the path's largest rise from a minimum to a later saddle. The path itself starts 0.11 eV above the latter, and no barrier between those two was calculated.", "eV": {"r²SCAN+rVV10": 1.22, "HSE06-D3(BJ)": 1.27, "rev-vdW-DF2": 1.23, "RPBE": 1.13}, "agreement": "The slab's 3 methods with dispersion span 0.05 eV, or 4% of r²SCAN+rVV10's value.", "zero_point_term_to_add_eV": {"r²SCAN+rVV10": -0.02}}, {"quantity": "saddle's energy from the gas", "definition": "The energy of saddle 1 less that of the reactants apart. It's negative where the saddle lies below the gas's level.", "eV": {"r²SCAN+rVV10": 0.72, "HSE06-D3(BJ)": 0.67, "rev-vdW-DF2": 0.84, "RPBE": 1.47}, "agreement": "The slab's 3 methods with dispersion agree on the sign, and span 0.17 eV, or 24% of r²SCAN+rVV10's value. RPBE, without dispersion, has the same sign as r²SCAN+rVV10.", "zero_point_term_to_add_eV": {"r²SCAN+rVV10": 0.01}}, {"quantity": "reverse barrier", "definition": "The energy of saddle 1 less that of the path's end. It's the largest such rise on the way back from the path's end.", "eV": {"r²SCAN+rVV10": 1.86, "HSE06-D3(BJ)": 2.04, "rev-vdW-DF2": 1.65, "RPBE": 1.55}, "agreement": "The slab's 3 methods with dispersion span 0.39 eV, or 21% of r²SCAN+rVV10's value.", "zero_point_term_to_add_eV": {"r²SCAN+rVV10": -0.05}}, {"quantity": "largest rise", "definition": "Each method's own largest rise from one state to a later one, between the reactants and the products, among the states that it calculated. In r²SCAN+rVV10 it's from the adsorbed complex to saddle 1.", "eV": {"r²SCAN+rVV10": 1.22, "HSE06-D3(BJ)": 1.27, "rev-vdW-DF2": 1.23, "RPBE": 1.47}, "agreement": "The slab's 3 methods with dispersion span 0.05 eV, or 4% of r²SCAN+rVV10's value.", "zero_point_term_to_add_eV": {"r²SCAN+rVV10": -0.02}}, {"quantity": "adsorption energy", "definition": "The energy of the adsorbed complex less that of the reactants apart. It's negative where the gas binds, before it reacts. Only places near the reacting sites were searched.", "eV": {"r²SCAN+rVV10": -0.51, "HSE06-D3(BJ)": -0.6, "rev-vdW-DF2": -0.39, "RPBE": 0.33}, "agreement": "The slab's 3 methods with dispersion agree on the sign, and span 0.21 eV, or 41% of r²SCAN+rVV10's value. RPBE, without dispersion, has the opposite sign to r²SCAN+rVV10.", "zero_point_term_to_add_eV": {"r²SCAN+rVV10": 0.03}}, {"quantity": "reaction energy", "definition": "The energy of the path's end less that of the reactants apart. It's negative where the step releases energy. The product is the minimum in which this path ends, and may not be the lowest.", "eV": {"r²SCAN+rVV10": -1.15, "HSE06-D3(BJ)": -1.37, "rev-vdW-DF2": -0.81, "RPBE": -0.09}, "agreement": "The slab's 3 methods with dispersion agree on the sign, and span 0.56 eV, or 49% of r²SCAN+rVV10's value. RPBE, without dispersion, has the same sign as r²SCAN+rVV10.", "zero_point_term_to_add_eV": {"r²SCAN+rVV10": 0.06}}, {"quantity": "reaction energy to the lowest product found", "definition": "The same equation's energy, to the lowest product of a separate search over sites and conformers, which a learned potential proposed and DFT relaxed. No path to that product was calculated. This case's series take this value. Its route or site, before it relaxed: ZnCH₃ goes to a surface As atom and CH₃ to the other. In it As4 is bonded to C76, As10 and As11; As6 is bonded to As14, As12 and Zn75; Zn75 is bonded to C80, As6, As8 and As13; C76 is bonded to H78, H79, H77 and As4.", "eV": {"r²SCAN+rVV10": -1.3, "HSE06-D3(BJ)": -1.53, "rev-vdW-DF2": -0.96, "RPBE": -0.23}, "agreement": "The slab's 3 methods with dispersion agree on the sign, and span 0.57 eV, or 44% of r²SCAN+rVV10's value. RPBE, without dispersion, has the same sign as r²SCAN+rVV10."}], "rate_constants": {"about": "log₁₀ of rates in s⁻¹ over one saddle at one site, by harmonic transition-state theory. Each takes its method's energies, and r²SCAN+rVV10's quantum vibrations of the atoms that the zero-point terms cover, with those under 50 cm⁻¹ raised to that. The spread is that of the methods with dispersion. It isn't the whole error, since tunnelling, other paths, anharmonic motion and the other atoms' entropy are left out. None is given where a barrier is too low for the theory, or from a molecule that the method binds by under 3kT. They haven't been checked against measurements, and aren't rates of growth or etching.", "tables": [{"of": "From the gas over saddle 1. It's for a free site and an ideal gas at 1 Torr, and holds while adsorbed molecules mostly desorb again. None is given where they would mostly fill the site.", "rates": [{"celsius": 400, "log10_per_second": {"r²SCAN+rVV10": -3.9, "HSE06-D3(BJ)": -3.5, "rev-vdW-DF2": -4.8, "RPBE": -9.5}, "spread_in_decades": 1.3}, {"celsius": 550, "log10_per_second": {"r²SCAN+rVV10": -2.7, "HSE06-D3(BJ)": -2.5, "rev-vdW-DF2": -3.5, "RPBE": -7.3}, "spread_in_decades": 1.0}, {"celsius": 700, "log10_per_second": {"r²SCAN+rVV10": -1.9, "HSE06-D3(BJ)": -1.7, "rev-vdW-DF2": -2.6, "RPBE": -5.8}, "spread_in_decades": 0.9}]}, {"of": "From the adsorbed complex over saddle 1. The molecule can desorb instead, so this doesn't rank gases by how readily they react.", "rates": [{"celsius": 400, "log10_per_second": {"r²SCAN+rVV10": 3.6, "HSE06-D3(BJ)": 3.2, "rev-vdW-DF2": 3.6, "RPBE": null}, "spread_in_decades": 0.4}, {"celsius": 550, "log10_per_second": {"r²SCAN+rVV10": 5.3, "HSE06-D3(BJ)": 5.0, "rev-vdW-DF2": 5.2, "RPBE": null}, "spread_in_decades": 0.3}, {"celsius": 700, "log10_per_second": {"r²SCAN+rVV10": 6.5, "HSE06-D3(BJ)": 6.2, "rev-vdW-DF2": 6.4, "RPBE": null}, "spread_in_decades": 0.3}]}, {"of": "Backwards from the path's end over saddle 1.", "rates": [{"celsius": 400, "log10_per_second": {"r²SCAN+rVV10": -0.8, "HSE06-D3(BJ)": -2.1, "rev-vdW-DF2": 0.8, "RPBE": 1.5}, "spread_in_decades": 2.9}, {"celsius": 550, "log10_per_second": {"r²SCAN+rVV10": 1.7, "HSE06-D3(BJ)": 0.6, "rev-vdW-DF2": 3.0, "RPBE": 3.6}, "spread_in_decades": 2.4}, {"celsius": 700, "log10_per_second": {"r²SCAN+rVV10": 3.5, "HSE06-D3(BJ)": 2.6, "rev-vdW-DF2": 4.6, "RPBE": 5.1}, "spread_in_decades": 2.0}]}]}, "notes": ["Where two minima follow each other on the path, the saddle between them wasn't located. They can differ in conformation or in bonding."], "states": {"about": "All of these are r²SCAN+rVV10's, unless a key names another method. An atom's number is its place in the cell, and a bonded neighbour is any atom within about 1.3 times the sum of the covalent radii, which at a saddle can be a mere contact. Energies count from the surface before the step, with any arriving gas far away. An imaginary wavenumber is from DFT's curvature along a direction that the optimiser's model gave, so its size is a lower limit. Bader's charges are left out where their basins were doubtful, and on a slab with covalent bonds between like atoms, where their signs can mislead. Löwdin's are on another scale, and are too positive by the electrons that their orbitals miss, as their mean shows. A slab's gap and edges are those of the whole thin slab at its k-points, surface states and underside included, so they aren't the material's own. Those points omit Γ, so they can overstate even the slab's gap, and serve only to compare states. Where a molecule has no bound empty level, its LUMO is a state of its box. The dipole is the whole cell's, and is positive where its positive end is on top.", "in_order": [{"state": "the surface before the step", "is": "a minimum", "lengths_Å": {"As4–As6": 2.57}, "bonded_neighbours_Å": {"As4": "As10 2.50, As11 2.50, As6 2.57", "As6": "As12 2.50, As14 2.50, As4 2.57"}, "loewdin_charges_e": {"As4": 0.08, "As6": 0.08, "mean of all atoms": 0.03}, "gap_eV": {"r²SCAN+rVV10": 1.23, "HSE06-D3(BJ)": 1.66}, "band_edges_from_the_vacuum_eV": {"r²SCAN+rVV10": {"highest_filled": -5.29, "lowest_empty": -4.06}, "HSE06-D3(BJ)": {"highest_filled": -5.51, "lowest_empty": -3.84}}, "dipole_e_Å": -0.42}, {"state": "the arriving gas", "is": "a molecule of ZnC₂H₆", "lengths_Å": {"Zn75–C76": 1.91}, "bonded_neighbours_Å": {"Zn75": "C80 1.91, C76 1.91", "C76": "H79 1.09, H77 1.09, H78 1.09, Zn75 1.91"}, "loewdin_charges_e": {"Zn75": 1.16, "C76": -1.02, "mean of all atoms": 0.04}, "homo_lumo_gap_eV": {"r²SCAN+rVV10": 5.88, "HSE06-D3(BJ)": 6.15}}, {"state": "the adsorbed complex", "is": "a minimum off the path, the lowest that was found with the gas whole, which may lie at another site", "energy_eV": -0.51, "lengths_Å": {"Zn75–C76": 1.93, "Zn75–As1": 3.26, "Zn75–As2": 3.26}, "bonded_neighbours_Å": {"As1": "As7 2.48, As14 2.49, As5 2.60", "As2": "As8 2.47, As10 2.49, As3 2.60", "Zn75": "C80 1.93, C76 1.93", "C76": "H77 1.09, H79 1.09, H78 1.09, Zn75 1.93"}, "loewdin_charges_e": {"As1": 0.03, "As2": 0.04, "Zn75": 1.18, "C76": -0.99, "mean of all atoms": 0.03}, "gap_eV": {"r²SCAN+rVV10": 1.19, "HSE06-D3(BJ)": 1.63}, "dipole_e_Å": -0.4}, {"state": "the path's start", "is": "a minimum", "energy_eV": -0.39, "lengths_Å": {"Zn75–As4": 5.17, "C76–As6": 3.99, "Zn75–C76": 1.93, "As4–As6": 2.57}}, {"state": "saddle 1", "is": "a saddle", "energy_eV": 0.72, "lengths_Å": {"Zn75–As4": 4.95, "C76–As6": 2.34, "Zn75–C76": 2.18, "As4–As6": 2.55}, "angles_deg": {"C76–Zn75–As4": 34, "As6–As4–Zn75": 60, "Zn75–C76–As6": 141, "As4–As6–C76": 87}, "imaginary_wavenumber_per_cm": 379, "bonded_neighbours_Å": {"As4": "As10 2.50, As11 2.51, As6 2.55", "As6": "C76 2.34, As12 2.55, As4 2.55, As14 2.83", "Zn75": "C80 1.93, C76 2.18, As3 2.58", "C76": "H77 1.08, H79 1.08, H78 1.09, Zn75 2.18, As6 2.34"}, "loewdin_charges_e": {"As4": 0.05, "As6": 0.23, "Zn75": 1.22, "C76": -0.81, "mean of all atoms": 0.03}, "gap_eV": {"r²SCAN+rVV10": 1.05, "HSE06-D3(BJ)": 1.47}, "dipole_e_Å": -0.03, "other_bonds_since_the_reactants": "As3–Zn75 formed"}, {"state": "intermediate 1", "is": "a minimum", "energy_eV": 0.1, "lengths_Å": {"Zn75–As4": 5.77, "C76–As6": 2.0, "Zn75–C76": 3.37, "As4–As6": 2.51}, "other_bonds_since_the_reactants": "As3–Zn75 formed, and As6–As14 parted"}, {"state": "intermediate 2", "is": "a minimum", "energy_eV": -1.01, "lengths_Å": {"Zn75–As4": 4.99, "C76–As6": 2.0, "Zn75–C76": 6.72, "As4–As6": 2.52}, "bonded_neighbours_Å": {"As4": "As10 2.48, As6 2.52, As11 2.53", "As6": "C76 2.00, As4 2.52, As12 2.56", "Zn75": "C80 1.94, As7 2.47, As9 2.49", "C76": "H78 1.09, H79 1.09, H77 1.09, As6 2.00"}, "loewdin_charges_e": {"As4": 0.05, "As6": 0.29, "Zn75": 1.2, "C76": -0.64, "mean of all atoms": 0.03}, "gap_eV": {"r²SCAN+rVV10": 1.2, "HSE06-D3(BJ)": 1.63}, "dipole_e_Å": -0.22, "other_bonds_since_the_reactants": "As7–Zn75 and As9–Zn75 formed, and As6–As14 parted"}, {"state": "saddle 2", "is": "a saddle", "energy_eV": -0.03, "lengths_Å": {"Zn75–As4": 5.07, "C76–As6": 1.99, "Zn75–C76": 7.09, "As4–As6": 3.54}, "angles_deg": {"C76–Zn75–As4": 93, "As6–As4–Zn75": 170, "Zn75–C76–As6": 100, "As4–As6–C76": 66}, "imaginary_wavenumber_per_cm": 92, "bonded_neighbours_Å": {"As4": "As11 2.45, As10 2.45", "As6": "C76 1.99, As12 2.45, As14 2.88", "Zn75": "C80 1.94, As7 2.47, As9 2.49", "C76": "H78 1.09, H77 1.09, H79 1.09, As6 1.99"}, "loewdin_charges_e": {"As4": -0.17, "As6": 0.29, "Zn75": 1.2, "C76": -0.62, "mean of all atoms": 0.03}, "gap_eV": {"r²SCAN+rVV10": 0.68, "HSE06-D3(BJ)": 0.98}, "dipole_e_Å": -0.29, "other_bonds_since_the_reactants": "As7–Zn75 and As9–Zn75 formed"}, {"state": "the path's end", "is": "a minimum", "energy_eV": -1.15, "lengths_Å": {"Zn75–As4": 2.6, "C76–As6": 1.96, "Zn75–C76": 6.21, "As4–As6": 5.06}, "bonded_neighbours_Å": {"As4": "As11 2.48, As10 2.48, Zn75 2.60", "As6": "C76 1.96, As14 2.51, As12 2.52", "Zn75": "C80 1.96, As4 2.60, As7 2.65, As9 2.65", "C76": "H78 1.09, H79 1.09, H77 1.09, As6 1.96"}, "loewdin_charges_e": {"As4": -0.31, "As6": 0.31, "Zn75": 1.23, "C76": -0.62, "mean of all atoms": 0.03}, "gap_eV": {"r²SCAN+rVV10": 1.22, "HSE06-D3(BJ)": 1.66}, "dipole_e_Å": -0.39, "other_bonds_since_the_reactants": "As7–Zn75 and As9–Zn75 formed"}]}, "structures": {"about": "Positions in Å of the reacting groups and the atoms that hold them, with the vacuum along +z. The slab is periodic in its plane, so two bonded atoms may be printed a cell apart. The minima and saddles are r²SCAN+rVV10's.", "the path's start": "As3 10.76 5.31 16.77; As4 6.20 6.20 16.73; As6 8.02 8.02 16.75; As7 4.20 1.39 15.72; As9 1.40 4.19 15.71; As10 7.17 4.41 15.29; As11 4.41 7.18 15.28; As12 9.80 7.06 15.28; As14 7.06 9.80 15.28; Zn75 -1.22 4.36 19.60; C76 8.80 5.76 19.95; H77 8.41 5.70 20.97; H78 7.95 5.70 19.27; H79 9.26 6.75 19.82; C80 0.07 2.93 19.49; H81 0.99 3.21 20.01; H82 -0.32 2.03 19.97; H83 0.35 2.66 18.47", "saddle 1": "As3 10.82 5.12 16.64; As4 6.09 6.06 16.78; As6 7.96 7.76 17.12; As7 4.16 1.42 15.69; As9 1.49 4.08 15.65; As10 7.15 4.36 15.28; As11 4.45 7.18 15.26; As12 9.77 7.05 15.48; As14 7.12 9.81 15.35; Zn75 -1.04 4.78 19.14; C76 8.78 6.35 18.81; H77 8.16 6.54 19.68; H78 8.51 5.51 18.18; H79 9.72 6.88 18.72; C80 -0.18 3.58 20.39; H81 0.45 4.14 21.07; H82 -0.93 3.04 20.96; H83 0.44 2.87 19.84", "saddle 2": "As3 10.88 5.14 16.81; As4 6.05 6.10 16.81; As6 8.81 8.30 17.09; As7 4.18 1.39 15.51; As9 1.41 4.14 15.48; As10 7.13 4.43 15.38; As11 4.41 7.15 15.32; As12 9.98 6.95 15.41; As14 7.03 9.87 15.46; Zn75 2.52 2.48 16.98; C76 8.64 7.03 18.61; H77 7.80 7.39 19.22; H78 8.47 5.99 18.34; H79 9.56 7.13 19.18; C80 1.94 2.02 18.78; H81 2.00 2.89 19.44; H82 0.90 1.69 18.75; H83 2.55 1.22 19.20", "the path's end": "As3 10.80 5.30 16.81; As4 5.31 5.31 16.78; As6 8.88 8.89 16.78; As7 4.25 1.41 15.57; As9 1.41 4.25 15.57; As10 7.06 4.33 15.34; As11 4.33 7.06 15.34; As12 9.90 7.10 15.33; As14 7.11 9.90 15.32; Zn75 3.48 3.47 17.03; C76 7.80 7.82 18.02; H77 7.24 8.51 18.65; H78 7.10 7.14 17.52; H79 8.48 7.24 18.64; C80 3.08 3.06 18.91; H81 2.66 3.93 19.42; H82 2.35 2.25 18.95; H83 3.98 2.75 19.44"}, "notes_on_the_results": {"doubts": ["By intermediate 1, As6–As14 parted too. The equation doesn't show that, and the energies include it."]}, "run_times": ["relaxations with the learned potential PET-MAD and D3(BJ) (74 atoms): 26 s on 8 vCPUs (AMD EPYC).", "search for the step's paths with the learned potential PET-MAD and D3(BJ) (83 atoms): 4,614 s on 16 vCPUs (AMD EPYC).", "r²SCAN+rVV10 relaxation in our DFT code, with the learned potential PET-MAD choosing the steps, 5 runs (74 to 83 atoms): 61 to 160 s each on 16 vCPUs (AMD EPYC, Intel Xeon).", "r²SCAN+rVV10 single point in our DFT code, with a search for lower electronic states, 11 runs (74 to 83 atoms): 113 to 335 s each on 16 vCPUs (AMD EPYC, AMD EPYC 9755, Intel Xeon).", "r²SCAN+rVV10 relaxation of a molecule in our DFT code, with the learned potential PET-MAD choosing the steps (9 atoms): 16 s on 8 vCPUs (AMD EPYC).", "r²SCAN+rVV10 single point of a molecule in our DFT code, with a search for lower electronic states (9 atoms): 17 s on 8 vCPUs (AMD EPYC).", "r²SCAN+rVV10 search for saddles and their ends in our DFT code, with the learned potential PET-MAD choosing the steps (83 atoms): 1,716 s on 16 vCPUs (AMD EPYC).", "search for the lowest product with the learned potential PET-MAD and D3(BJ) (83 atoms): 300 s on 16 vCPUs (AMD EPYC).", "rev-vdW-DF2 single point in our DFT code, with a search for lower electronic states, 2 runs (74 to 83 atoms): 152 to 330 s each on 16 vCPUs (AMD EPYC, AMD EPYC 9755).", "RPBE single point in our DFT code, with a search for lower electronic states, 2 runs (74 to 83 atoms): 81 to 174 s each on 16 vCPUs (AMD EPYC, AMD EPYC 9755).", "HSE06-D3(BJ) single point in our DFT code, with a search for lower electronic states (83 atoms): 27 s on one H100.", "ωB97M-V single point in our DFT code, with a search for lower electronic states (83 atoms): 63 s on one H100.", "rev-vdW-DF2 single point of a molecule in our DFT code, with a search for lower electronic states (9 atoms): 94 s on 8 vCPUs (Intel Xeon).", "RPBE single point of a molecule in our DFT code, with a search for lower electronic states (9 atoms): 56 s on 8 vCPUs (Intel Xeon).", "HSE06-D3(BJ) single point of a molecule in our DFT code, with a search for lower electronic states (9 atoms): 121 s on 8 vCPUs (Intel Xeon).", "HSE06-D3(BJ) single point in our DFT code, with a search for lower electronic states (74 atoms): 681 s on 16 vCPUs (AMD EPYC).", "rev-vdW-DF2 single points on 5 structures in our DFT code, with a search for lower electronic states (83 atoms): 992 s on 16 vCPUs (Intel Xeon).", "RPBE single points on 5 structures in our DFT code, with a search for lower electronic states (83 atoms): 1,124 s on 16 vCPUs (AMD EPYC 9755).", "HSE06-D3(BJ) single points on 5 structures in our DFT code, with a search for lower electronic states (83 atoms): 4,546 s on 16 vCPUs (AMD EPYC).", "r²SCAN+rVV10 force constants by finite differences in our DFT code, 6 runs (74 to 83 atoms): 542 to 4,448 s each on 16 vCPUs (AMD EPYC, AMD EPYC 9755, Intel Xeon).", "r²SCAN+rVV10 force constants by finite differences in our DFT code (9 atoms): 778 s on 8 vCPUs (Intel Xeon)."]}